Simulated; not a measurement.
{"property": "XPS core-level shifts at a defect", "host": "α-quartz SiO₂", "formula": "SiO2", "space_group": "P3_221", "defect": "B on a site of Si next to an interstitial Cu", "symbol": "B_Si–Cu_i(0)", "charge": 0, "series": ["Core-level shifts of B in α-quartz SiO₂", "Core-level shifts of Cu in α-quartz SiO₂", "Core-level shifts of the host's atoms around a guest on a site of Si next to an interstitial Cu in α-quartz SiO₂"], "method": "Every value is calculated by DFT, and not measured, in the plane-wave PAW program VASP 6.6.1. The cell has 144 sites, on a lattice from r²SCAN in our DFT code, with one mean-value k-point, a cutoff of 410 eV, a finer grid for the density than usual and the PAW files B_GW, Cu, O and Si_GW. The start is the lowest state of this charge in an earlier search of many sites, shapes and spins, in r²SCAN and HSE06. Its relaxation is in the meta-GGA r²SCAN, as a closed shell. That state's bonds, charges and core levels are used to choose at most three atoms, within 5.5 Å of the defect. On that structure, r²SCAN, the screened hybrid HSE06 and the GGA PBEsol give each one's binding energy as the difference of two total energies (ΔSCF), without and with a whole core hole. Its electron leaves the cell, the valence electrons relax, and the atoms and the other core electrons are held. The hole has no spin, and there is no spin–orbit coupling. Such an energy holds a constant of the PAW file, so only its shift is given, from a reference in the same supercell. Our own code aligns each cell with the perfect one by its far atoms' core levels, and takes out the potential of a charged defect's images, as Kumagai and Oba's point charges (Phys. Rev. B 89, 195205) in the crystal's calculated static permittivity. Bader charges are from critic2, with the smooth valence density summed in the whole density's basins, so they can differ from all-electron ones. The warm-ups start from neutral atoms' density, which in a charged cell draws a harmless warning from VASP's mixer (BRMIX).", "definitions": "A positive shift is to a higher binding energy. It's that between two peaks of one sample, with one Fermi level, in the limit of few defects. A defect that moves the Fermi level also moves all the peaks together, which isn't counted. A charged defect's own potential is counted, with no screening by free carriers or by a nearby defect of the other sign. The initial-state part is from the Kohn–Sham core level in the ground state, and the screening part is the rest, which is negative where the electrons screen the hole better than at the reference. The final state is the one that an SCF with a closed shell reached, and there are no satellites, widths or intensities. Few atoms lie beside a dilute defect, so a shift doesn't show that its peak could be seen. A small v is a vacancy.", "lab_check": "This method missed its lab check, whose mark was a mean miss of 25%. On 36 shifts of a host's atom with one or two known bonds changed, r²SCAN's mean miss was 0.63 eV, or 56% of the measured shifts' mean size (59% in HSE06 and 52% in PBEsol). Of the 34 that were measured at 0.3 eV or more, it gave 33 the right sign and 1 almost no shift, but it gave the smaller shift of Si–H in silicon the wrong sign. All are lines of O, C, Si, Ge or As, so no metal's line was checked, and none was measured at a lone defect in a bulk crystal. They are of the same bond at a surface, at an interface or in a film, where its strain, screening and charge differ. Our shift was too large in 13 of the 14 where our defect was charged (mostly O–H), and too small in 15 of the 22 where it was neutral. On 6 shifts between two forms of a guest, mostly in heavily doped or implanted samples, r²SCAN's mean miss was 2.55 eV (89%), with every sign right. Most of that miss is from two shifts in SiO₂ between forms of opposite charge, which it made about 2.5 times too large.", "known_error": "In our tests in r²SCAN, a cell about twice as large moved 35 shifts at 16 charged defects by a mean 0.02 eV (1.5% of their mean size) and at most 0.08, and 12 shifts at 6 neutral ones by a mean 0.04 eV (6%) and at most 0.15, at a deep defect in silicon. A cutoff of 600 eV with harder PAW files for the light elements moved 20 shifts by a mean 0.01 eV (0.7%). Like atoms' core levels in the perfect cells differ by up to 0.04 eV, and mostly by under 0.01, so a shift of under 0.1 eV means little. Searching 61 defects again, with three times the random moves, found a lower state at 7 of their 183 stable charges (4%).", "notes": ["In our test on one pair of gas molecules, the frozen core of this PAW file for B made the B 1s shift 7% larger than all-electron ΔSCF's in PySCF."], "lines": [{"line": "B 1s", "atom": "B1", "which": "the defect's own B", "neighbours_in_r²SCAN": "4 O at 1.42 to 1.54 Å", "Bader_charge_in_r²SCAN_e": 2.44, "against": "the line of B_Si(-1) in the same crystal", "shift_eV": {"r²SCAN": 1.34, "HSE06": 1.34, "PBEsol": 1.32}, "agreement_between_methods": "The three methods agree on the sign. They span 0.02 eV, or 2% of their mean size.", "parts_in_r²SCAN_eV": {"initial_state": 1.43, "screening": -0.09}, "alignment_and_images_included_in_r²SCAN_eV": 0.81, "reference_sites_in_r²SCAN": [{"neighbours": "4 O at 1.47 to 1.48 Å", "Bader_charge_e": 2.45}]}, {"line": "Cu 2p", "atom": "Cu2", "which": "the defect's own Cu", "neighbours_in_r²SCAN": "4 O at 2.00 to 2.41 Å and 1 B at 2.59 Å", "Bader_charge_in_r²SCAN_e": 0.71, "against": "the line of Cu_i(+1) in the same crystal", "shift_eV": {"r²SCAN": -1.61, "HSE06": -1.62, "PBEsol": -1.57}, "agreement_between_methods": "The three methods agree on the sign. They span 0.05 eV, or 3% of their mean size.", "parts_in_r²SCAN_eV": {"initial_state": -1.63, "screening": 0.02}, "alignment_and_images_included_in_r²SCAN_eV": -0.8, "reference_sites_in_r²SCAN": [{"neighbours": "2 O at 1.91 to 1.92 Å", "Bader_charge_e": 0.72}]}, {"line": "O 1s", "atom": "O5", "which": "the O whose bonds the defect changes most, or one of several such, which is on or near a site of its own, 1.5 Å from the nearest part of the defect", "neighbours_in_r²SCAN": "1 B at 1.52 Å, 1 Si at 1.62 Å and 1 Cu at 2.04 Å", "Bader_charge_in_r²SCAN_e": -1.58, "against": "the line of O in the perfect crystal", "shift_eV": {"r²SCAN": -0.6, "HSE06": -0.62, "PBEsol": -0.5}, "agreement_between_methods": "The three methods agree on the sign. They span 0.12 eV, or 21% of their mean size.", "parts_in_r²SCAN_eV": {"initial_state": -0.21, "screening": -0.39}, "alignment_and_images_included_in_r²SCAN_eV": 0.01, "reference_sites_in_r²SCAN": [{"neighbours": "2 Si at 1.61 to 1.62 Å", "Bader_charge_e": -1.63}]}], "structure_in_r²SCAN": {"shape": "One B lies on a 4-fold site of Si, with 4 O at 1.42 to 1.54 Å. One Cu lies between the sites, with 4 O at 2.00 to 2.41 Å and 1 B at 2.59 Å. Those two atoms are 2.59 Å apart.", "largest_force_eV_per_Å": 0.03, "triplet_above_the_closed_shell_at_this_structure_and_k_point_eV": 4.06, "nearest_and_most_shifted_atoms": {"columns": "atom, x, y and z (Å from the defect's middle), Bader charge (e), and initial-state shift (eV; B 1s, Cu 2p, O 1s and Si 2p) from its own site in the perfect crystal, or for one of the defect's own atoms from its reference", "rows": ["B1 1.287 0.052 -0.145 +2.44 +1.43", "Cu2 -1.287 -0.052 0.145 +0.71 -1.63", "O3 2.079 0.572 -1.204 -1.62 -0.90", "O4 2.036 -0.485 0.946 -1.62 -0.89", "O5 0.313 -0.976 -0.709 -1.58 -0.21", "O6 0.319 1.111 0.411 -1.57 -0.14", "O7 -3.029 -0.635 0.958 -1.60 +1.21", "O8 -3.089 0.688 -1.272 -1.63 +0.66", "O9 -1.074 -1.728 2.310 -1.64 +0.24", "Si10 -2.515 -2.039 1.669 +3.25 +0.41", "Si11 -4.067 0.030 -0.149 +3.25 +0.62", "Si12 2.487 1.956 -1.876 +3.26 -0.36", "Si13 2.469 -1.876 1.590 +3.26 -0.32", "Si14 0.116 -2.096 -1.858 +3.25 -0.08", "Si15 0.133 2.223 1.576 +3.25 -0.04", "O16 -0.952 1.706 2.685 -1.64 +0.05", "O17 -4.957 -1.125 -0.801 -1.63 +0.34"]}, "references": {"B_Si(-1)": "One B lies on a 4-fold site of Si, with 4 O at 1.47 to 1.48 Å.", "Cu_i(+1)": "One Cu lies between the sites, with 2 O at 1.91 to 1.92 Å."}, "primitive_cell_Å": ["4.9192 0.0000 0.0000", "-2.4596 4.2602 0.0000", "0.0000 0.0000 5.4160"], "supercell_matrix": [[-2, 1, 0], [-2, -3, 0], [2, 1, 2]], "nearest_image_Å": 13}, "run_times": ["r²SCAN relaxation in VASP, with core levels and a triplet's single point, 3 runs (144 to 145 atoms): 805 to 986 s each on 16 vCPUs (AMD EPYC, Intel Xeon).", "r²SCAN relaxation of the perfect cell in VASP, with core levels (144 atoms): 308 s on 16 vCPUs (AMD EPYC).", "r²SCAN single point in VASP, and its Bader charges in critic2, 4 runs (144 to 145 atoms): 322 to 548 s each on 16 vCPUs (AMD EPYC).", "r²SCAN single points without a core hole and with each, in VASP, from a semilocal warm-up, 4 runs (144 to 145 atoms): 430 to 879 s each on 16 vCPUs (AMD EPYC, Intel Xeon).", "HSE06 single point without a core hole, in VASP, from a semilocal warm-up, 4 runs (144 to 145 atoms): 655 to 747 s each on 16 vCPUs (AMD EPYC, Intel Xeon).", "HSE06 single point with a core hole, in VASP, from a semilocal warm-up, 6 runs (144 to 145 atoms): 628 to 797 s each on 16 vCPUs (AMD EPYC, Intel Xeon).", "PBEsol single points without a core hole and with each, in VASP, from a semilocal warm-up, 4 runs (144 to 145 atoms): 150 to 402 s each on 16 vCPUs (AMD EPYC).", "PBEsol single point without a core hole, in VASP, from a semilocal warm-up (144 atoms): 79 s on 16 vCPUs (Intel Xeon)."]}